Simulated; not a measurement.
{"formula": "Cu2Ge", "space_group": "Pnma", "property": "electric field gradients and quadrupole couplings", "method": {"name": "r²SCAN", "program": "dft", "known_error": "In our tests on 74 crystals, 83 quadrupole couplings of various elements lay typically 10% from the measured ones, and within 25% four times in five, though small ones can be far off."}, "notes": ["The gradients are for atoms at rest. Vzz is the tensor's principal value of largest size. A coupling is the size of eQVzz/h, for the isotope's tabulated quadrupole moment Q (Stone, IAEA, INDC(NDS)-0833, 2021). A site's number counts its element's sites in the structure's order."], "caution": "Some of these results are doubtful; see the notes after them.", "values": {"sites": {"Cu1": {"Vzz_1e21_V_per_m2": -1.74, "asymmetry": 0.34, "Vzz_axis": "towards a neighbouring Ge", "isotope": "63Cu", "quadrupole_coupling_size_MHz": 9.26, "highest_NQR_line_MHz": 4.72}, "Cu2": {"Vzz_1e21_V_per_m2": 1.68, "asymmetry": 0.67, "Vzz_axis": "towards a neighbouring Ge", "isotope": "63Cu", "quadrupole_coupling_size_MHz": 8.94, "highest_NQR_line_MHz": 4.79}, "Ge": {"Vzz_1e21_V_per_m2": -7.78, "asymmetry": 0.71, "isotope": "73Ge", "quadrupole_coupling_size_MHz": 36.9, "highest_NQR_line_MHz": 5.89}}}, "structure": {"cell": {"a": 5.782, "b": 3.649, "c": 7.519}, "sites": [["Cu", "4c", 0.1141, 0.25, 0.2386], ["Cu", "4c", 0.1149, 0.25, 0.5844], ["Ge", "4c", 0.166, 0.25, 0.9103]], "relaxed_in": "r²SCAN", "starting_structure": "a calculated one from the Alexandria database"}, "ground_state": {"method": "r²SCAN", "program": "dft", "energy_above_hull_meV_per_atom": 117, "magnetic_order": "none"}, "notes_on_the_results": {"notes": ["By Löwdin's projections, Cu1's d orbitals hold 9.73 electrons, and dxy + dx²−y² − (dxz + dyz)/2 − dz² is 0.00, with z along the axis of Vzz; Cu2's d orbitals hold 9.75 electrons, and dxy + dx²−y² − (dxz + dyz)/2 − dz² is 0.00, with z along the axis of Vzz. These counts move charge from anions to cations, so they compare only between sites with like neighbours, and to about 0.03 electron. A positive imbalance makes Vzz more positive, but uneven p orbitals, which aren't counted, often outweigh it.", "At Ge, a coarser mesh of k-points may change the gradient by up to a quarter, or by 0.04 × 10²¹ V/m² where it is small.", "The remaining notes are on the crystal's structure and ground state.", "Another structure of this formula, one from Alexandria in space group P4/nmm, lies 36 meV per atom below the crystal."]}, "run_times": {"this_property": ["r²SCAN single point with electric field gradients, 2 runs (12 atoms): 10 s (600 k-points) and 22 s (1,152 k-points) on 16 vCPUs (AMD EPYC).", "r²SCAN single point (12 atoms, 600 k-points): 21 s on 16 vCPUs (AMD EPYC).", "Together these used 14 vCPU-minutes."]}}